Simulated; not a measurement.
{"material": "amorphous Sn₅₇Zn₄₃ oxide", "family": "amorphous oxide semiconductors", "design": {"base": "Sn", "second": "Zn", "second_percent": 43, "third": null, "third_percent": 0, "fourth": null, "fourth_percent": 0}, "nominal_atomic_percent": {"O": 61.09, "Sn": 22.18, "Zn": 16.73}, "method": "One cell of this glass, which learned potentials quenched from the melt and DFT then relaxed. One cell's values scatter about the glass's. Springs kept the hot anions from pairing. So fast a quench leaves more disorder than a real glass has, and the composition may really crystallise or unmix. VASP then calculated the cells in r²SCAN+rVV10 at one k-point, without spin. A cell counts as relaxed if no force is over 0.15 eV/Å. A learned potential proposes how the ions follow a strain or a field, and directions in which it slides are pinned. That can leave one cell's modulus a fifth too high. The moduli are Voigt's averages, an upper bound. Neighbours are counted within 1.32 times the cation's usual distance to its three nearest anions, and their means are over the cations. The mean bond length averages each kind of bond's median. The formation energy is from the elements' crystals and molecules, whose runs had their own cutoff and k-meshes, with no correction. The electrons' responses are plain r²SCAN's. ε∞ is from our DFT code, by perturbation theory on a 3×3×3 mesh, with the cells as VASP had relaxed them. The ions' part of κ is VASP's, with Born charges from a finite field at one k-point. The spectrum is VASP's, of independent electrons on a 3×3×3 mesh, with the empty bands raised by HSE06's shift. Tauc's line is fitted where α is 30,000 to 200,000 per cm, and no gap is given where it ends well below the cells' lowest transitions. The index is at 633 nm, from our DFT code's ε∞, with that spectrum's dispersion.", "check_against_measurements": {"summary": "Against measurements on dense films and bulk glasses of oxides and oxynitrides, this method's mean error, and its root-mean-square error in a change, were: density 1% low and 5% (45 cases); Young's modulus 18% low and 21% (29 cases); index 1% high and 3% (34 cases); dielectric constant κ 3% low and 37% (76 cases); Tauc gap 13% low and 23% (31 cases, and 1 with no value). Over amorphous materials of all sorts, they were 1% high and 2% for 50 bond lengths, and 1% high and 13% for 53 coordination numbers. No formation energy or thermal conductivity was compared. Those cases had ε∞ from VASP's finite field at one k-point, so the index and κ with our DFT code's ε∞ haven't been compared with measurements.", "properties": {"density": {"bar": "met", "least_change_taken_as_resolved": "12%"}, "Young's modulus": {"bar": "missed, with an error in a change of 21% (23% among films), against a bar of 11% and 64% for predicting no change", "least_change_taken_as_resolved": "26%"}, "refractive index": {"bar": "missed, with an error in a change of 4.1% among films, against a bar of 3.5% and 19% for predicting no change", "least_change_taken_as_resolved": "7%"}, "dielectric constant κ": {"bar": "missed, with an error in a change of 37% (45% among films), against a bar of 15% and 90% for predicting no change", "least_change_taken_as_resolved": "57%"}, "mean bond length": {"bar": "missed, with an error in a change of 2.7% among films, against a bar of 2% and 22% for predicting no change", "least_change_taken_as_resolved": "4%"}, "mean coordination number": {"bar": "missed, with an error in a change of 13% (15% among films), against a bar of 10% and 69% for predicting no change", "least_change_taken_as_resolved": "17%"}}}, "atoms_in_the_cell": {"O": 61, "Sn": 22, "Zn": 17}, "density_g_per_cm3": 6.326, "youngs_modulus_gpa": 116.086, "mean_coordination": 5.256, "mean_bond_length_angstrom": 2.041, "formation_energy_ev_per_atom": -1.718, "static_dielectric_constant": 14.774, "refractive_index": 2.125, "bulk_modulus_gpa": 127.147, "shear_modulus_gpa": 43.064, "electronic_dielectric_constant": 4.286, "hse06_gap_between_levels_at_gamma_ev": 2.525, "failures": [], "structure_from_the_learned_potential": {"cubic_cell_side_angstrom": 10.735, "positions_angstrom": {"O": [[2.23, 0.293, 10.591], [9.231, 3.961, 4.084], [1.269, 7.76, 9.627], [8.338, 5.094, 7.935], [7.344, 1.135, 4.051], [9.54, 5.225, 1.454], [4.038, 2.398, 0.704], [1.786, 0.77, 2.662], [2.942, 6.653, 4.189], [8.908, 10.681, 9.483], [8.967, 10.001, 2.96], [1.296, 7.644, 6.726], [7.113, 3.979, 5.801], [7.241, 1.388, 1.001], [3.704, 1.945, 8.204], [9.376, 2.691, 9.493], [3.372, 9.032, 1.491], [10.611, 9.666, 0.6], [3.251, 9.511, 8.432], [4.577, 0.861, 3.192], [3.731, 6.926, 7.215], [7.423, 9.198, 0.704], [9.526, 6.325, 5.348], [0.118, 7.521, 2.523], [0.305, 5.407, 9.1], [4.597, 9.127, 5.904], [4.681, 7.891, 9.965], [9.553, 7.422, 10.692], [5.396, 1.159, 5.975], [10.026, 2.938, 6.721], [5.703, 6.736, 1.848], [4.983, 4.652, 0.332], [7.014, 6.473, 10.249], [7.25, 9.436, 5.274], [6.163, 6.918, 7.791], [9.298, 8.109, 7.967], [1.022, 2.141, 8.419], [8.492, 0.733, 6.765], [6.371, 9.922, 8.41], [5.983, 9.251, 3.011], [10.287, 2.114, 1.685], [5.152, 10.472, 0.326], [1.767, 2.824, 4.654], [6.603, 4.228, 2.69], [0.856, 4.846, 3.367], [2.342, 9.207, 4.171], [4.226, 4.081, 5.638], [1.199, 4.062, 0.535], [5.59, 4.352, 8.327], [10.501, 9.626, 5.316], [3.154, 5.39, 9.425], [8.193, 7.046, 2.772], [2.245, 0.821, 6.272], [3.617, 4.379, 2.857], [5.824, 6.407, 4.858], [7.452, 3.89, 0.219], [6.595, 1.855, 9.051], [0.45, 10.411, 8.258], [1.681, 4.876, 6.508], [2.227, 6.415, 1.165], [10.387, 1.262, 4.447]], "Sn": [[5.155, 5.94, 9.538], [1.332, 0.124, 4.611], [5.674, 5.259, 6.482], [0.158, 2.892, 3.383], [6.985, 0.114, 10.132], [2.934, 8.003, 5.64], [9.019, 4.521, 6.189], [3.557, 0.521, 1.505], [9.887, 5.932, 3.381], [3.083, 4.522, 0.915], [7.416, 5.6, 1.278], [8.832, 10.685, 4.917], [9.82, 1.28, 8.134], [4.985, 8.628, 7.902], [0.412, 6.131, 0.292], [5.548, 10.526, 4.584], [1.88, 6.229, 8.084], [10.289, 9.01, 9.424], [2.324, 0.547, 8.457], [9.268, 8.572, 1.656], [2.556, 4.711, 4.595], [5.411, 8.579, 1.138]], "Zn": [[4.814, 2.716, 9.489], [5.135, 5.504, 3.286], [3.87, 2.222, 6.274], [7.298, 0.066, 2.35], [8.806, 2.601, 0.657], [2.761, 8.821, 10.312], [2.168, 7.806, 2.612], [0.589, 0.597, 1.097], [8.095, 6.852, 8.687], [6.634, 0.872, 7.335], [10.188, 7.994, 6.278], [1.23, 2.953, 6.612], [5.907, 2.95, 1.28], [7.254, 3.052, 4.094], [0.425, 3.532, 9.593], [7.601, 3.665, 9.009], [6.913, 7.84, 4.17]]}}, "structure_relaxed_by_dft": {"cubic_cell_side_angstrom": 10.724, "positions_angstrom": {"O": [[2.22, 0.296, 10.568], [9.222, 3.953, 4.075], [1.269, 7.751, 9.605], [8.337, 5.091, 7.925], [7.336, 1.135, 4.046], [9.529, 5.218, 1.452], [4.032, 2.397, 0.692], [1.781, 0.78, 2.654], [2.953, 6.651, 4.191], [8.902, 10.661, 9.48], [8.961, 9.985, 2.962], [1.295, 7.645, 6.722], [7.095, 3.969, 5.798], [7.228, 1.384, 1.001], [3.717, 1.925, 8.189], [9.373, 2.678, 9.5], [3.369, 9.029, 1.492], [10.612, 9.648, 0.603], [3.249, 9.494, 8.417], [4.57, 0.86, 3.177], [3.735, 6.902, 7.203], [7.416, 9.184, 0.703], [9.519, 6.318, 5.344], [0.115, 7.517, 2.538], [0.308, 5.388, 9.096], [4.598, 9.12, 5.899], [4.676, 7.882, 9.96], [9.542, 7.41, 10.681], [5.388, 1.163, 5.958], [10.003, 2.927, 6.717], [5.694, 6.729, 1.842], [4.978, 4.66, 0.345], [7.013, 6.47, 10.24], [7.248, 9.43, 5.275], [6.162, 6.911, 7.779], [9.292, 8.104, 7.957], [1.029, 2.136, 8.409], [8.488, 0.727, 6.759], [6.363, 9.92, 8.402], [5.973, 9.239, 3.01], [10.269, 2.111, 1.68], [5.144, 10.464, 0.317], [1.77, 2.823, 4.658], [6.596, 4.231, 2.687], [0.857, 4.848, 3.367], [2.347, 9.203, 4.166], [4.207, 4.089, 5.65], [1.2, 4.042, 0.56], [5.582, 4.345, 8.324], [10.495, 9.621, 5.307], [3.154, 5.388, 9.415], [8.182, 7.035, 2.772], [2.255, 0.808, 6.258], [3.61, 4.372, 2.859], [5.833, 6.401, 4.859], [7.436, 3.886, 0.216], [6.598, 1.853, 9.04], [0.45, 10.396, 8.239], [1.653, 4.884, 6.497], [2.221, 6.412, 1.163], [10.378, 1.27, 4.441]], "Sn": [[5.154, 5.934, 9.533], [1.331, 0.127, 4.6], [5.662, 5.256, 6.481], [0.166, 2.891, 3.371], [6.977, 0.113, 10.12], [2.934, 8.002, 5.642], [9.002, 4.511, 6.176], [3.548, 0.523, 1.49], [9.872, 5.924, 3.379], [3.079, 4.522, 0.917], [7.405, 5.592, 1.278], [8.826, 10.682, 4.91], [9.811, 1.274, 8.133], [4.988, 8.617, 7.897], [0.405, 6.118, 0.293], [5.538, 10.515, 4.574], [1.876, 6.225, 8.077], [10.284, 9.001, 9.414], [2.327, 0.54, 8.436], [9.259, 8.562, 1.654], [2.551, 4.711, 4.593], [5.404, 8.571, 1.138]], "Zn": [[4.813, 2.721, 9.47], [5.123, 5.513, 3.29], [3.858, 2.223, 6.258], [7.291, 0.062, 2.345], [8.786, 2.6, 0.665], [2.754, 8.806, 10.304], [2.167, 7.8, 2.612], [0.585, 0.605, 1.075], [8.09, 6.851, 8.676], [6.626, 0.885, 7.32], [10.171, 7.987, 6.264], [1.216, 2.959, 6.609], [5.895, 2.934, 1.29], [7.247, 3.05, 4.081], [0.433, 3.51, 9.603], [7.6, 3.661, 9.002], [6.922, 7.834, 4.18]]}}, "run_times": ["r²SCAN response to a field in our DFT code, 4 runs (98 to 100 atoms): 26 to 33 s each on one H100."]}